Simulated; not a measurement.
{"formula": "K2ZnMnF6", "space_group": "Fm-3m", "property": "magnetic ordering temperature, exchange couplings and magnons", "method": {"name": "r²SCAN+U (U = 1.7 eV on Mn) fit to collinear orders' energies, with a classical Monte Carlo", "program": "The DFT code and UppASD 6.0.2", "known_error": "On oxides and fluorides with a U it was mostly too low, and came within a quarter of the measured ordering temperature for 7 of 9 in our first test but only 1 of 11 in a second, where it gave 0.1 to 2 times the measured one, and it was far too high for a ferromagnetic iodide."}, "notes": ["The couplings are from the energies of collinear orders, with the relaxed crystal held. 10 runs were made, in cells of up to 40 atoms. The k-meshes have 16 to 36 points.", "The magnons are from linear spin-wave theory without anisotropy.", "The Curie–Weiss temperature is much rougher than an ordering temperature, and can have the wrong sign where couplings compete.", "A coupling's neighbours are the number of such pairs that an atom of its first site has, on average.", "With the same couplings, quantum spins S would have mean-field and Curie–Weiss temperatures (S + 1)/S times as large as these classical ones.", "With a U the couplings and magnons may still be too strong. Classical spins order too low, which can hide that in the temperature.", "The remaining notes are on the crystal's structure and ground state.", "In our tests on five chlorides and bromides, the gap in r²SCAN with a U was up to 1.5 eV too narrow. We have tested no fluoride, whose gap may be several eV too narrow.", "r²SCAN+U can choose the wrong magnetic order, or give one to a crystal that really has none."], "caution": "Some of these results are doubtful; see the notes after them.", "values": {"neel_temperature_K": 2.0, "mean_field_temperature_K": 5.5, "curie_weiss_temperature_K": -16, "model_keeps_the_order": true, "magnon_bandwidth_meV": 1.1, "fastest_magnon_speed_km_per_s": 0.69, "slowest_magnon_speed_km_per_s": 0.11, "mean_spins_with_what_they_induce_μB": {"Mn": 5.0}, "chief_couplings": [{"pair": "Mn–Mn", "distance_Å": 5.82, "neighbours": 12, "spins": "67% opposed", "J_meV": -0.34}, {"pair": "Mn–Mn", "distance_Å": 8.24, "neighbours": 6, "spins": "parallel", "J_meV": 0.01}]}, "structure": {"cell": {"a": 8.237}, "sites": [["K", "8c", 0.25, 0.25, 0.25], ["Zn", "4a", 0, 0, 0], ["Mn", "4b", 0.5, 0.5, 0.5], ["F", "24e", 0.2454, 0, 0]], "relaxed_in": "r²SCAN+U (U = 1.7 eV on Mn)", "starting_structure": "a calculated one from the Alexandria database"}, "ground_state": {"method": "r²SCAN+U", "program": "dft", "energy_above_hull_meV_per_atom": 1, "magnetic_order": "antiferromagnetic"}, "notes_on_the_results": {"notes": ["They are fitted to E = −Σ J e·e over pairs of unit vectors, so a positive J favours parallel spins. There are 2 couplings, out to 8.2 Å, which take in those of longer bonds. The fit misses the energies by 0.00 meV per spin, where those energies span 2.7 meV per spin.", "All of one atom's couplings add up to: Mn +1.41 meV. In such a sum each counts as positive where it favours this order. In the model, parallel spins lie 2.7 meV per spin above this order, with the structure held.", "In the model this order is stable against every small turn, so no spiral, canting or other order lies lower.", "Couplings that oppose this order cancel 49% of those that favour it. The Monte Carlo's figure is sensitive to errors in that share."]}, "run_times": {"this_property": ["r²SCAN+U single point, 8 runs (spin-polarised): from 12 s (20 atoms, 32 k-points) to 43 s (40 atoms, 16 k-points) on 4 vCPUs (AMD EPYC), summing to 3.2 min.", "r²SCAN+U single point, 2 runs (40 atoms, 16 k-points, spin-polarised): 9 to 20 s each on 16 vCPUs.", "UppASD, classical Heisenberg Monte Carlo temperature scan with the model's ground state and spin waves (2 spins and 18 couplings per cell, supercells of some thousands of spins): 13 s on 16 vCPUs (Intel Xeon).", "Together these used 24 vCPU-minutes."]}}